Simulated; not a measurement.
{"formula": "W2Co", "space_group": "I4/mcm", "property": "relaxed structure and formation energy", "method": {"name": "r²SCAN", "program": "our DFT code", "known_error": "On magnetic metals in our tests, it missed measured formation enthalpies by 0.08 eV per atom and volumes by 2% on average. Its competing phases and elements may have used any of our builds. Put on one zero, their energies agreed within 0.13 meV per atom in nine of ten, but about one magnetic run in fifty ended in another state."}, "notes": ["A learned potential took the relaxation's first steps, and DFT finished it. No distortion of lower symmetry was looked for, except any that an order of spins or orbitals brings, so the crystal may be unstable against one.", "The values with spin–orbit coupling rest on a further run, with no atom moved and the spins started along c. All the others leave it out. In our tests on six compounds, our DFT code and VASP differed by 0.01 eV per atom on average in the coupling's effect on the formation energy.", "The hull is built from a list of measured and predicted phases of these elements, in the same method. Most of those were relaxed by a learned potential and then loosely by DFT, which in a few left the potential's cell as it was.", "In our tests the cohesive energies of 22 transition metals missed by 0.4 eV per atom on average, and a compound carries its elements' errors in proportion.", "The states at the Fermi level are averaged over about 0.1 eV.", "The formation energy is relative to bcc W and ferromagnetic fcc Co (lower in r²SCAN than its usual form).", "Our list of phases has no other structure of this formula, so none was compared.", "r²SCAN puts the magnetic metals Cr, Fe and Co too low in energy beside many of their compounds, so one that has been made can seem unstable, most of all where that element is among its competing phases. In our tests, the formation energies of CoSb, Co₂P, Zr₂Co, HfCo₂, FeGe, FeSi and Cr₃Si lay about 0.1 to 0.2 eV per atom above measured ones, but those of Pt's alloys with Cr or Fe (CrPt₃, FePt, FePt₃ and Fe₃Pt) lay about as far below."], "caution": "Some of these results are doubtful; see the notes after them.", "values": {"formation_energy_eV_per_atom": 0.113, "energy_above_hull_meV_per_atom": 113, "cohesive_energy_eV_per_atom": 6.77, "band_gap_eV": 0.0, "states_at_fermi_level_per_eV_per_atom": 0.78, "unenhanced_sommerfeld_coefficient_mJ_per_K2_per_mol_of_atoms": 1.84, "density_g_per_cm3": 16.91, "volume_Å3_per_atom": 13.96, "magnetic_order": "antiferromagnetic", "kind_of_order_is_decided_in_this_method": false, "net_moment_μB_per_formula_unit": 0.0, "formation_energy_with_spin_orbit_eV_per_atom": 0.123, "band_gap_with_spin_orbit_eV": 0.0, "states_at_fermi_level_with_spin_orbit_per_eV_per_atom": 0.86, "dimensions_of_bonding": 3, "is_polar": false, "nearest_neighbours_Å": {"Co–Co": 2.38, "W–Co": 2.53}, "neighbours": {"W": "4 Co at 2.53 Å and 11 W at 2.68 to 3.16 Å", "Co": "2 Co at 2.38 Å and 8 W at 2.53 Å"}, "lowest_mixture_of_other_formulas": [{"formula": "W", "share_of_atoms": 0.667}, {"formula": "Co", "share_of_atoms": 0.333}], "energy_above_that_mixture_meV_per_atom": 113}, "structure": {"cell": {"a": 5.937, "c": 4.753}, "sites": [["W", "8h", 0.1599, 0.6599, 0], ["Co", "4a", 0, 0, 0.25]], "relaxed_in": "r²SCAN", "before_relaxation": {"source": "a calculated one from the Open Quantum Materials Database", "space_group": "I4/mcm", "cell": {"a": 5.97, "c": 4.771}, "sites": [["W", "8h", 0.1592, 0.6592, 0], ["Co", "4a", 0, 0, 0.25]]}}, "notes_on_the_results": {"notes": ["The relaxed crystal is itself among the listed phases, one from OQMD.", "The magnetic order is undecided, since the lowest states are too close to rank with confidence. DFT often gives a metal weak moments that the real one lacks, so this one's may not be real."]}, "run_times": {"relaxation_and_ground_state": ["The learned potential PET-OMat, first guess at the structure, which DFT may not use (6 atoms): 15 s on 4 vCPUs (Intel Xeon).", "Our DFT code, r²SCAN single point, 5 runs: from 4 s (6 atoms, 96 k-points, spin-polarised) to 2.5 min (12 atoms, 648 k-points, spin-polarised) on 4 vCPUs, summing to 3.1 min.", "Our DFT code, r²SCAN relaxation, 3 runs: from 8 s (6 atoms, 8×8×8 k-mesh, 6 steps) to 2.1 min (12 atoms, 648 k-points, spin-polarised, 4 steps) on 4 vCPUs (Intel Xeon), summing to 2.4 min.", "Our DFT code, r²SCAN single point, 7 runs (light settings): from 8 s (6 atoms, 500 k-points) to 26 s (12 atoms, 250 k-points, spin-polarised) on 4 vCPUs (AMD EPYC), summing to 1.7 min.", "Our DFT code, r²SCAN single point, 3 runs (12 atoms, spin-polarised, light settings): from 10 s (320 k-points) to 22 s (384 k-points) on 16 vCPUs (AMD EPYC), summing to 49 s.", "Our DFT code, r²SCAN single point with band energies (12 atoms, 648 k-points, bands at 153 k-points, spin-polarised): 56 s on 4 vCPUs (Intel Xeon 6975P-C).", "Our DFT code, r²SCAN single point with density of states (12 atoms, 108 k-points, 864-point k-mesh for the density of states, spin-polarised): 44 s on 4 vCPUs (Intel Xeon Platinum 8259CL).", "Our DFT code, r²SCAN+SOC single point with density of states (12 atoms, 108 k-points, 864-point k-mesh for the density of states): 4.3 min on 16 vCPUs (Intel Xeon).", "Together these used 2.0 vCPU-hours."]}}